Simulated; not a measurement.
{"formula": "Ta2O3(TeO3)2", "space_group": "P2_1/c", "property": "point defect", "of": {"defect": "Te on Ta's site", "site": ["Ta", "4e", 0.3671, 0.0042, 0.5986]}, "method": {"name": "HSE06 supercell at one k-point, with the atoms held where r²SCAN left them after a search in PBEsol, and corrected for its size", "program": "VASP 6.6.1, with our DFT code for the band gap and the permittivities, and pydefect 0.10.1 for the correction"}, "notes": ["Only the nearest neighbours are listed, so longer bonds may be left out.", "In such a compound of Ta, HSE06's gap may be too wide as well as too narrow, and the levels' depths err with it.", "The remaining notes are on the crystal's structure and ground state.", "In a wide-gap oxide of Ti, V, Nb, Ta, Mo or W, the gap in r²SCAN is typically 0 to 15% below the measured edge of absorption, by our tests."], "values": {"host_band_gap_eV": 4.67, "stable_charges": [1, -1], "transition_levels": [{"charges": "+1/-1", "above_valence_band_eV": 2.74, "below_conduction_band_eV": 1.93}]}, "structure": {"cell": {"a": 7.155, "b": 7.557, "c": 14.731, "beta": 102.78}, "sites": [["Ta", "4e", 0.0538, 0.2011, 0.9329], ["Ta", "4e", 0.3671, 0.0042, 0.5986], ["Te", "4e", 0.1292, 0.6367, 0.8162], ["Te", "4e", 0.461, 0.064, 0.8338], ["O", "2a", 0, 0, 0], ["O", "2d", 0.5, 0, 0.5], ["O", "4e", 0.0946, 0.5923, 0.6886], ["O", "4e", 0.1142, 0.0977, 0.3531], ["O", "4e", 0.1751, 0.6705, 0.0526], ["O", "4e", 0.2076, 0.196, 0.5439], ["O", "4e", 0.2771, 0.0487, 0.7202], ["O", "4e", 0.2845, 0.065, 0.9104], ["O", "4e", 0.3986, 0.657, 0.8327], ["O", "4e", 0.4803, 0.1914, 0.3284]], "relaxed_in": "r²SCAN", "starting_structure": "a measured one from the Crystallography Open Database"}, "ground_state": {"method": "r²SCAN", "program": "our DFT code", "energy_above_hull_meV_per_atom": 0, "magnetic_order": "none"}, "notes_on_the_results": {"notes": ["Charges from +1 to −1 were calculated, in a supercell of 104 atoms whose images lie 10.4 Å apart. There, at one mean-value k-point, away from Γ, VASP relaxed 13 defect structures with PBEsol, and then, with r²SCAN, the best at each charge that the defect held. A relaxation stops, often at its first step in the second functional, once it is predicted to gain under 4 meV more in the first or 8 meV in the second, and that gain is counted. One that runs out of steps may have up to 50 meV left. The size correction (after Kumagai and Oba) uses a static permittivity of 20 to 27 by axis. Of two sites it is on the one that is lowest at a charge of +1, by 0.16 eV in PBEsol. Its other charges were started only there, and on another site its levels may differ.", "VASP then ran HSE06 on three of the defect's structures and on the perfect cell, with the atoms held. Those are the states that were stable in r²SCAN or might become so, and the hybrid hasn't tested any other charge. The valence-band top is the perfect cell's highest level, moved by r²SCAN's step from its k-point to the true top, and the gap of 4.7 eV is HSE06's by our DFT code. These values leave out spin–orbit coupling, which narrows the ground state's gap by 0.10 eV.", "As the Fermi level rises through the gap, the defect's charge goes from +1 to −1. (+1/−1) lies 2.74 eV above the valence-band top and 1.93 eV below the conduction-band bottom. It takes more than one electron at once (negative U), and there the charge 0 lies 0.56 eV higher.", "Counting from the valence-band top, the study from r²SCAN's energies, in the same gap, has (+1/−1) at 2.77 eV.", "At a charge of +1, it has 6 O at 1.87 to 1.98 Å, where Ta had 6 O at 1.90 to 2.10 Å. At a charge of −1, it has 4 O at 1.92 to 2.08 Å, where Ta had 6 O at 1.90 to 2.10 Å (of which 2 O are now 2.46 to 2.77 Å away), and one O atom has moved 0.9 Å away from the defect's site."], "on_the_method": {"known_error": "This sort of defect wasn't checked systematically, but donors' levels deeper than 0.1 eV were 0.3 eV from measured ones on average, and anion vacancies' 0.5 eV."}}, "run_times": {"this_property": ["Our DFT code, r²SCAN single point (52 atoms, 18 k-points): 15 s on 16 vCPUs (Intel Xeon).", "Our DFT code, HSE06 single point with band energies (52 atoms, 8 k-points, bands at 2 k-points): 2.1 min on 32 vCPUs (AMD EPYC).", "Our DFT code, r²SCAN single point with band energies (52 atoms, 24 k-points, bands at 4 k-points): 11 s on 16 vCPUs (AMD EPYC).", "Our DFT code, r²SCAN DFPT Γ-point phonons, permittivity and Born charges with their ground state (52 atoms, 18 k-points, further k-points of its own for the field's response): 2.8 min on 16 vCPUs (AMD EPYC).", "pydefect, finite-size charge corrections, 14 runs: 1 to 3 s each on 4 vCPUs (AMD EPYC), summing to 27 s.", "Its runs, timed or not, include those on the perfect crystal, and the semilocal search for the defect's structures."]}}